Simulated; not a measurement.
{"formula": "C2H18MgN2O12S2", "space_group": "P-1", "property": "refractive index and optical absorption", "method": {"name": "r²SCAN+rVV10 by independent particles, moved to HSE06's gap, without excitons, local fields, phonons or spin–orbit coupling", "program": "dft", "known_error": "In our tests on three crystals of molecules or rare-gas atoms the refractive index was 6 to 9% too high, partly because their relaxed cells are denser than the measured ones."}, "notes": ["The onsets rest on HSE06's gap, which is too narrow in such crystals, and leave out excitons, which lower a real edge and so take back much of that error, or reverse it. In our two tests, that gap lay 0.3 and 0.4 eV above the measured edge of absorption.", "The remaining notes are on the crystal's structure and ground state.", "In a crystal of molecules, the gap in r²SCAN+rVV10 was typically 35 to 45% narrower than by G₀W₀ in our tests."], "structure": {"cell": {"a": 6.748, "b": 6.918, "c": 7.157, "alpha": 75.53, "beta": 71.14, "gamma": 79.52}, "sites": [["N", "2i", 0.3133, 0.4935, 0.7592], ["H", "2i", 0.0446, 0.7504, 0.345], ["H", "2i", 0.1723, 0.6252, 0.1824], ["H", "2i", 0.1925, 0.5927, 0.7177], ["H", "2i", 0.2465, 0.9602, 0.6251], ["H", "2i", 0.2497, 0.3762, 0.8732], ["H", "2i", 0.3667, 0.3297, 0.5351], ["H", "2i", 0.403, 0.9492, 0.7447], ["H", "2i", 0.3972, 0.5653, 0.8134], ["H", "2i", 0.4186, 0.6898, 0.3678], ["Mg", "1a", 0, 0, 0], ["C", "2i", 0.4565, 0.4136, 0.5836], ["S", "2i", 0.2078, 0.2177, 0.2521], ["O", "2i", -0.0016, 0.7373, 0.6018], ["O", "2i", 0.0755, 0.7476, 0.2019], ["O", "2i", 0.1708, 0.1747, 0.0724], ["O", "2i", 0.2557, 0.9328, 0.7631], ["O", "2i", 0.3282, 0.3944, 0.1804], ["O", "2i", 0.329, 0.0431, 0.3465]], "relaxed_in": "r²SCAN+rVV10", "starting_structure": "a measured one from the Crystallography Open Database"}, "values": {"refractive_index_at_long_wavelengths": 1.54, "electronic_permittivity": 2.36, "refractive_index_at_589_nm": 1.55, "refractive_index_at_589_nm_by_polarisation": {"at 22° from b": 1.53, "at 48° from a": 1.55, "at 38° from c": 1.56}, "birefringence_at_long_wavelengths": 0.026, "birefringence_at_589_nm": 0.027, "abbe_number": 87, "onset_of_direct_absorption_at_1_per_μm_eV": 8.41, "onset_above_band_gap_eV": 0.86, "onset_of_direct_absorption_at_10_per_μm_eV": 9.31, "direct_absorption_at_589_nm_per_μm": 0, "efficiency_of_an_ideal_solar_cell_0.5_μm_thick_by_direct_absorption_percent": 0.0}, "ground_state": {"method": "r²SCAN+rVV10", "program": "dft", "energy_above_hull_meV_per_atom": 41, "magnetic_order": "none"}, "notes_on_the_results": {"notes": ["Every transition is moved up by 1.34 eV, which makes the least direct gap 7.64 eV, as in HSE06. The band gap in HSE06 is 7.54 eV, and without phonons nothing is absorbed between the two.", "The transition across r²SCAN+rVV10's least direct gap, at Γ, is forbidden or nearly so: its Kane energy 2|p|²/m is under 0.01 eV. The first transition at that point whose mean Kane energy is 1 eV or more lies 1.27 eV higher.", "Direct absorption that is under 1 per μm, but can still matter in a thick piece, begins at the least direct gap of 7.64 eV.", "Some polarisation reaches 1 per μm at 8.24 eV, and at 8.70 eV all of them do, a spread of 0.46 eV. The first polarisation lies at 37° from c and the last at 3° from b, 76° apart.", "Up to 15 eV, the mean ε₂, smoothed by 0.1 eV, has peaks of 2.5 at 11.2 eV and 2.6 at 13.5 eV."]}, "run_times": {"this_property": ["HSE06 single point with band energies (37 atoms, 3×3×3 k-mesh, bands at 7 k-points): 25 s on 16 vCPUs (AMD EPYC).", "r²SCAN+rVV10 single point with independent-particle optics (37 atoms, 60 k-points, 150 bands, k·p interpolation between the k-points): 24 s on 16 vCPUs (AMD EPYC).", "r²SCAN+rVV10 single point with independent-particle optics (37 atoms, 60 k-points, 1 k-point for the optics, 61 empty bands): 24 s on 16 vCPUs (AMD EPYC).", "Together these used 19 vCPU-minutes."]}}